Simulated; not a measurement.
{"formula": "C10H14O3Se", "space_group": "P-1", "property": "band gap", "method": {"name": "HSE06, without phonons or spin–orbit coupling, but for the values that name the coupling", "program": "dft", "known_error": "In our tests on crystals of molecules or rare-gas atoms, HSE06's gap was 2 to 4.6 eV narrower than our G₀W₀'s and 3.8 narrower than one measured band gap, though 0.3 above one edge of absorption."}, "notes": ["Coordinates of k are in the reciprocal axes of the conventional cell."], "values": {"band_gap_eV": 4.7, "gap_type": "indirect", "valence_top_at": "zone-boundary point k = (0.5, 0, 0.5)", "conduction_bottom_at": "zone-boundary point k = (0, 0, 0.5)", "least_direct_gap_eV": 4.76, "least_direct_gap_at": "zone-boundary point k = (0.5, 0, 0.5)", "band_gap_with_spin_orbit_eV": 4.7}, "structure": {"cell": {"a": 6.284, "b": 9.212, "c": 9.309, "alpha": 72.94, "beta": 73.75, "gamma": 81.59}, "sites": [["C", "2i", 0.0141, 0.2186, 0.4368], ["C", "2i", 0.0888, 0.1781, 0.1988], ["C", "2i", 0.1012, 0.53, 0.7009], ["C", "2i", 0.1484, 0.443, 0.2787], ["C", "2i", 0.1563, 0.7669, 0.7708], ["C", "2i", 0.1756, 0.6927, 0.6393], ["C", "2i", 0.273, 0.5763, 0.2614], ["C", "2i", 0.303, 0.8998, 0.7178], ["C", "2i", 0.3047, 0.9708, 0.844], ["C", "2i", 0.4175, 0.1172, 0.7903], ["H", "2i", 0.0303, 0.8434, 0.4412], ["H", "2i", 0.1423, 0.095, 0.131], ["H", "2i", 0.1466, 0.4676, 0.8084], ["H", "2i", 0.1666, 0.4659, 0.6136], ["H", "2i", 0.1966, 0.685, 0.8726], ["H", "2i", 0.2005, 0.6226, 0.3613], ["H", "2i", 0.2609, 0.9881, 0.6197], ["H", "2i", 0.259, 0.6651, 0.1563], ["H", "2i", 0.3393, 0.7017, 0.558], ["H", "2i", 0.3065, 0.2084, 0.7388], ["H", "2i", 0.4484, 0.5429, 0.2559], ["H", "2i", 0.4304, 0.8897, 0.3005], ["H", "2i", 0.4554, 0.1443, 0.8863], ["H", "2i", 0.4766, 0.8605, 0.6745], ["O", "2i", 0.1191, 0.1119, 0.3507], ["O", "2i", 0.1665, 0.3271, 0.4161], ["O", "2i", 0.2226, 0.9128, 0.9805], ["Se", "2i", 0.2819, 0.3544, 0.0948]], "relaxed_in": "r²SCAN+rVV10", "starting_structure": "a measured one from the Crystallography Open Database"}, "ground_state": {"method": "r²SCAN+rVV10", "program": "dft", "energy_above_hull_meV_per_atom": 180, "band_gap_eV": 3.65, "magnetic_order": "none"}, "notes_on_the_results": {"notes": ["Spin–orbit coupling doesn't change the gap in r²SCAN on this structure, and so is taken not to change HSE06's."]}, "run_times": {"this_property": ["HSE06 single point with band energies (56 atoms, 12 k-points, bands at 8 k-points): 26 s on 16 vCPUs (AMD EPYC).", "r²SCAN single point, 2 runs (56 atoms): 7 s (24 k-points) and 20 s (80 k-points) on 16 vCPUs (AMD EPYC).", "r²SCAN single point with band energies, 3 runs (56 atoms, 24 k-points): from 13 s (bands at 45 k-points) to 17 s (bands at 61 k-points) on 16 vCPUs (AMD EPYC), summing to 46 s.", "r²SCAN+SOC single point with band energies (56 atoms, 24 k-points, with a search for the band edges over many further k-points): 20 s on 16 vCPUs (AMD EPYC).", "Together these used 32 vCPU-minutes.", "Of these, the runs added for a study of the band edges with spin–orbit coupling (methods run: r²SCAN, r²SCAN+SOC) used 25 vCPU-minutes.", "A calculation may also rest on runs that weren't added for it."]}}